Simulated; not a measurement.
{"material": "amorphous Si₄₈Se₃₂Te₂₀", "family": "selector and phase-change alloys", "design": {"base": "Si", "second": "Se", "second_percent": 32, "third": "Te", "third_percent": 20, "fourth": null, "fourth_percent": 0}, "nominal_atomic_percent": {"Se": 32.0, "Si": 48.0, "Te": 20.0}, "method": "One cell of this glass, which learned potentials quenched from the melt and DFT then relaxed. One cell's values scatter about the glass's. The melts were cooled under a load, which was chosen to bring six trial glasses near their measured densities. So fast a quench leaves more disorder than a real glass has, and the composition may really crystallise or unmix. VASP then calculated the cells in r²SCAN+rVV10 at one k-point, without spin. A cell counts as relaxed if no force is over 0.15 eV/Å. A learned potential proposes how the ions follow a strain or a field, and directions in which it slides are pinned. That can leave one cell's modulus a fifth too high. The moduli are Voigt's averages, an upper bound. Neighbours are counted within 0.4 Å of the sum of their covalent radii but not across four-membered rings, and their means are over the atoms. The mean bond length averages each kind of bond's median. The formation energy is from the elements' crystals and molecules, whose runs had their own cutoff and k-meshes, with no correction. The electrons' responses are plain r²SCAN's. The spectrum is of independent electrons on a finer mesh, with the empty bands raised by HSE06's shift. Tauc's line is fitted where α is 100,000 to 400,000 per cm. The index is at 1550 nm, from that spectrum alone. The index leaves out the defects' absorption, below the Tauc gap or under 0.25 eV in r²SCAN. A nearly gapless cell's index can be a fifth from the others'.", "check_against_measurements": {"summary": "Against measurements on chalcogenide films and glasses, this method's mean error, and its root-mean-square error in a change, were: density 3% low and 4% (32 cases, and 1 with no value); Young's modulus 14% low and 20% (32 cases); index 7% high and 11% (18 cases); dielectric constant κ 4% high and 24% (8 cases, and 2 with no value); Tauc gap 22% low and 29% (27 cases). Over amorphous materials of all sorts, they were 1% high and 2% for 50 bond lengths, and 1% high and 13% for 53 coordination numbers. Between like materials the Tauc gap did no better than predicting no change. There were too few cases to judge dielectric constant κ. No formation energy or thermal conductivity was compared.", "properties": {"density": {"bar": "met", "least_change_taken_as_resolved": "10%"}, "Young's modulus": {"bar": "missed, with an error in a change of 20%, against a bar of 13% and 44% for predicting no change", "least_change_taken_as_resolved": "22%"}, "refractive index": {"bar": "missed, with an error in a change of 11%, against a bar of 3.5% and 22% for predicting no change", "least_change_taken_as_resolved": "13%"}, "mean bond length": {"bar": "missed, with an error in a change of 2.7% among films, against a bar of 2% and 22% for predicting no change", "least_change_taken_as_resolved": "4%"}, "mean coordination number": {"bar": "missed, with an error in a change of 13% (15% among films), against a bar of 10% and 69% for predicting no change", "least_change_taken_as_resolved": "17%"}}, "failed": {"Tauc gap, between like materials": "an error in a change of 29%, against a bar of 9% and 24% for predicting no change"}}, "atoms_in_the_cell": {"Se": 32, "Si": 48, "Te": 20}, "density_g_per_cm3": 3.385, "youngs_modulus_gpa": 25.118, "mean_coordination": 2.94, "mean_bond_length_angstrom": 2.376, "formation_energy_ev_per_atom": -0.126, "bulk_modulus_gpa": 18.682, "shear_modulus_gpa": 9.843, "failures": [], "structure_from_the_learned_potential": {"cubic_cell_side_angstrom": 14.628, "positions_angstrom": {"Se": [[14.114, 7.982, 7.835], [5.277, 3.698, 2.157], [6.369, 5.036, 11.306], [2.591, 9.291, 2.536], [2.314, 13.429, 12.718], [14.064, 7.365, 3.772], [10.829, 0.272, 5.658], [3.35, 4.635, 13.395], [11.326, 9.266, 3.324], [13.372, 11.202, 13.524], [10.177, 12.123, 11.571], [10.456, 4.292, 3.219], [14.029, 3.305, 2.889], [8.736, 6.301, 9.118], [6.024, 1.389, 9.988], [5.333, 6.883, 0.475], [0.732, 0.235, 0.892], [12.316, 7.868, 0.22], [2.346, 9.773, 13.388], [0.891, 10.965, 10.184], [10.778, 5.928, 5.919], [7.407, 13.98, 7.363], [8.534, 5.402, 0.003], [3.777, 7.44, 10.712], [4.72, 11.746, 5.913], [11.747, 9.04, 10.577], [12.393, 3.467, 10.664], [0.143, 6.27, 11.333], [7.993, 12.517, 3.967], [7.838, 1.667, 4.321], [5.606, 10.681, 0.771], [5.101, 0.206, 2.198]], "Si": [[11.317, 1.552, 7.52], [0.261, 14.058, 11.872], [6.223, 7.606, 2.486], [10.467, 7.995, 1.591], [12.586, 4.671, 8.718], [5.355, 1.554, 13.271], [11.882, 8.353, 8.396], [5.856, 0.592, 4.434], [11.722, 3.343, 14.605], [2.5, 11.383, 11.746], [7.953, 7.776, 7.513], [11.387, 12.352, 13.504], [2.139, 1.992, 0.51], [5.836, 8.844, 13.999], [9.26, 5.953, 2.164], [14.065, 0.754, 13.662], [4.583, 2.531, 8.665], [6.14, 1.985, 0.83], [11.897, 11.309, 10.293], [4.231, 9.044, 12.304], [1.592, 7.293, 3.028], [13.863, 11.985, 11.389], [9.052, 9.534, 0.531], [7.539, 6.086, 3.749], [8.719, 0.899, 6.291], [9.46, 3.371, 14.117], [8.9, 7.178, 5.418], [6.633, 2.794, 11.714], [14.412, 4.012, 11.625], [4.397, 8.398, 3.709], [3.037, 3.909, 9.756], [9.759, 9.297, 4.982], [7.247, 9.617, 2.006], [7.72, 10.256, 4.23], [4.114, 5.28, 11.335], [0.527, 3.64, 0.936], [3.65, 2.107, 2.28], [13.806, 3.146, 13.697], [14.474, 6.06, 9.043], [1.631, 2.602, 11.068], [10.718, 9.992, 7.073], [12.279, 4.431, 1.907], [10.846, 6.255, 8.168], [6.427, 13.189, 5.447], [13.365, 6.537, 1.724], [3.094, 2.35, 12.995], [4.351, 1.874, 5.672], [5.628, 9.682, 5.335]], "Te": [[8.594, 1.496, 0.971], [3.42, 0.569, 7.582], [9.142, 2.73, 11.706], [11.892, 12.21, 7.911], [9.923, 11.896, 0.831], [11.481, 0.147, 9.565], [13.181, 3.117, 6.82], [11.649, 0.251, 14.079], [5.538, 3.837, 6.704], [9.13, 2.806, 7.827], [1.063, 6.175, 0.65], [5.445, 7.961, 7.237], [8.458, 10.155, 8.181], [4.776, 10.98, 10.805], [0.63, 0.718, 9.756], [8.111, 8.925, 12.898], [3.261, 6.277, 4.553], [1.935, 5.196, 7.89], [5.993, 13.859, 13.2], [2.27, 2.229, 4.324]]}}, "structure_relaxed_by_dft": {"cubic_cell_side_angstrom": 14.663, "positions_angstrom": {"Se": [[14.146, 8.052, 7.832], [5.312, 3.664, 2.2], [6.375, 5.024, 11.336], [2.638, 9.255, 2.516], [2.397, 13.626, 12.433], [14.132, 7.442, 3.766], [10.89, 0.36, 5.752], [3.33, 4.67, 13.461], [11.312, 9.224, 3.293], [13.366, 11.177, 13.343], [10.202, 12.266, 11.435], [10.487, 4.301, 3.211], [14.071, 3.331, 2.925], [8.75, 6.262, 9.139], [5.962, 1.363, 10.102], [5.316, 6.896, 0.527], [0.759, 0.189, 0.84], [12.334, 7.876, 0.225], [2.324, 9.946, 13.383], [0.908, 11.021, 10.101], [10.784, 5.852, 5.945], [7.427, 14.022, 7.37], [8.446, 5.293, 0.03], [3.882, 7.504, 10.78], [4.766, 11.778, 5.902], [11.757, 9.143, 10.506], [12.347, 3.846, 10.886], [0.261, 6.412, 11.37], [8.037, 12.527, 3.959], [7.854, 1.71, 4.376], [5.653, 10.704, 0.826], [5.106, 0.18, 2.197]], "Si": [[11.396, 1.584, 7.657], [0.227, 14.11, 11.833], [6.297, 7.588, 2.525], [10.452, 7.939, 1.562], [12.634, 4.777, 8.836], [5.344, 1.582, 13.368], [11.897, 8.336, 8.369], [5.883, 0.587, 4.439], [11.769, 3.201, 0.062], [2.506, 11.475, 11.675], [7.961, 7.706, 7.498], [11.408, 12.383, 13.383], [2.127, 1.991, 0.528], [5.801, 8.861, 14.101], [9.256, 5.932, 2.151], [14.114, 0.745, 13.652], [4.564, 2.552, 8.776], [6.188, 1.94, 0.863], [11.907, 11.412, 10.128], [4.223, 9.119, 12.384], [1.618, 7.281, 3.028], [13.885, 12.051, 11.253], [9.07, 9.5, 0.506], [7.541, 5.971, 3.76], [8.751, 0.916, 6.33], [9.51, 3.339, 14.192], [8.902, 7.111, 5.412], [6.614, 2.792, 11.804], [14.457, 4.179, 11.751], [4.449, 8.41, 3.711], [3.017, 3.981, 9.815], [9.757, 9.218, 4.96], [7.303, 9.594, 2.018], [7.762, 10.264, 4.23], [4.12, 5.314, 11.405], [0.52, 3.63, 0.957], [3.651, 2.101, 2.297], [13.835, 3.129, 13.755], [14.529, 6.166, 9.093], [1.601, 2.711, 11.152], [10.708, 9.903, 7.042], [12.326, 4.44, 1.909], [10.863, 6.249, 8.19], [6.478, 13.224, 5.443], [13.363, 6.564, 1.755], [3.085, 2.381, 13.067], [4.359, 1.834, 5.714], [5.663, 9.71, 5.313]], "Te": [[8.637, 1.393, 0.96], [3.392, 0.599, 7.672], [9.12, 2.601, 11.817], [11.781, 12.116, 7.705], [10.0, 11.853, 0.704], [11.908, 0.318, 9.746], [13.252, 3.173, 6.984], [11.705, 0.243, 14.11], [5.61, 3.741, 6.779], [9.156, 2.719, 7.99], [1.007, 6.183, 0.679], [5.454, 7.935, 7.168], [8.458, 10.085, 8.172], [4.812, 11.009, 10.823], [0.406, 0.94, 9.788], [8.059, 8.878, 12.951], [3.313, 6.269, 4.526], [1.937, 5.256, 7.931], [5.984, 13.915, 13.299], [2.289, 2.225, 4.368]]}}, "run_times": ["melt and quench on a learned NEP in LAMMPS, and an anneal on PET-MAD-S 1.6, 6 runs (100 atoms): 922 to 1,605 s each on 4 vCPUs (AMD EPYC).", "r²SCAN+rVV10 relaxation in VASP, 6 runs (100 atoms): 298 to 776 s each on 16 vCPUs (AMD EPYC, Intel Xeon).", "r²SCAN response to a field in VASP, 4 runs (100 atoms): 1,409 to 2,392 s each on 16 vCPUs (AMD EPYC).", "r²SCAN+rVV10 force constants in VASP, 4 runs (100 atoms): 327 to 518 s each on 16 vCPUs (Intel Xeon).", "r²SCAN+rVV10 elastic constants in VASP, 6 runs (100 atoms): 694 to 1,264 s each on 16 vCPUs (AMD EPYC, Intel Xeon).", "HSE06 levels in VASP, 4 runs (100 atoms): 99 to 231 s each on 16 vCPUs (AMD EPYC, Intel Xeon).", "r²SCAN optical spectrum in VASP, 4 runs (100 atoms): 353 to 601 s each on 16 vCPUs (AMD EPYC)."]}